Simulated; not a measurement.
{"formula": "Cs3Bi2F9", "space_group": "P321", "property": "band gap under pressure", "method": {"name": "r²SCAN, from cells of slightly less and more volume with the shape and atoms relaxed, at 0 K", "program": "dft", "known_error": "In our tests of r²SCAN on nine mostly stiff crystals without moments, the gap's dE/d ln V was on average 1.0 eV from the measured one and its dE/dP 7 meV per GPa, though a soft crystal's error per GPa can be many times that."}, "notes": ["The slopes leave out spin–orbit coupling, which can change them.", "The remaining notes are on the crystal's structure and ground state.", "Without spin–orbit coupling, the gap in r²SCAN of a compound of Pb, Bi or Po can be far wider than the real one, as it is in PbTe and Bi₂Te₃.", "With spin–orbit coupling a gap in r²SCAN is usually too narrow, so it needn't be nearer the real one than the gap without."], "caution": "Some of these results are doubtful; see the notes after them.", "values": {"gap_slope_with_pressure_meV_per_GPa": -29.0, "gap_slope_with_log_volume_eV": 0.48, "least_direct_gap_slope_with_log_volume_eV": 1.89, "hydrostatic_bulk_modulus_GPa": 16.6}, "structure": {"cell": {"a": 7.107, "c": 8.028}, "sites": [["Cs", "1a", 0, 0, 0], ["Cs", "2d", "1/3", "2/3", 0.3727], ["Bi", "2d", "1/3", "2/3", 0.8653], ["F", "3e", 0.4095, 0, 0], ["F", "6g", 0.124, 0.7148, 0.7021]], "relaxed_in": "r²SCAN", "starting_structure": "a calculated one, made by putting other elements into a structure from the Materials Project or the Crystallography Open Database and relaxing it with the learned potential PET-OMat"}, "ground_state": {"method": "r²SCAN", "program": "dft", "energy_above_hull_meV_per_atom": 37, "band_gap_eV": 5.06, "band_gap_with_spin_orbit_eV": 3.91, "magnetic_order": "none"}, "notes_on_the_results": {"notes": ["With 2% less and more volume (steps of 0.02 in ln V), and the shape and atoms relaxed, the pressure changes by +0.33 and −0.33 GPa, which is a bulk modulus of 16.6 GPa. Each 1% of volume changes a by 0.33% and c by 0.34%.", "The r²SCAN gap changes by −11 meV when squeezed and by +8 meV when stretched, so dE/d ln V is 0.48 eV and dE/dP is −29.0 meV per GPa.", "The least direct gap changes by −39 meV when squeezed and by +36 meV when stretched, so its dE/d ln V is 1.89 eV and its dE/dP is −113.9 meV per GPa.", "Its elastic constants didn't settle whether the structure is mechanically stable, and these results are for it with its symmetry kept.", "A slope of under 1 eV in the volume is within the method's error, so even its sign is unsure."]}, "run_times": {"this_property": ["r²SCAN relaxation in a fixed cell, 7 runs (14 atoms, 135 k-points): from 11 s (5 steps) to 30 s (6 steps) on 16 vCPUs, summing to 2.5 min.", "r²SCAN single point with band energies, 3 runs (14 atoms, 36 k-points, bands at 21 k-points): 19 to 36 s each on 4 vCPUs (Intel Xeon), summing to 89 s.", "Together these used 46 vCPU-minutes."]}}